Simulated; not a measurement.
{"formula": "Ca2CdAs2", "space_group": "Cmc2_1", "property": "refractive index and optical absorption", "method": {"name": "r²SCAN+rVV10 by independent particles, moved to HSE06's gap, without excitons, local fields, phonons or spin–orbit coupling", "program": "dft", "known_error": "In our tests on 54 crystals with direct gaps over 1.2 eV, it missed the refractive index measured below the gap by 3% on average, while Abbe numbers were about a quarter too high, and absorption near the edge was often only half the measured."}, "notes": ["The onsets share the error of HSE06's gap. In our tests on 150 semiconductors to which it gave 1 to 4 eV, HSE06 missed the measured gap by 0.3 eV on average, and was up to about 1 eV too narrow in ionic ones.", "The remaining notes are on the crystal's structure and ground state.", "The gap in r²SCAN+rVV10 is typically 20 to 30% too narrow, by our tests."], "caution": "Some of these results are doubtful; see the notes after them.", "structure": {"cell": {"a": 4.298, "b": 16.37, "c": 7.125}, "sites": [["Ca", "4a", 0, 0.0327, 0], ["Ca", "4a", 0, 0.2001, 0.3433], ["Cd", "4a", 0, 0.4015, 0.1643], ["As", "4a", 0, 0.1807, 0.7708], ["As", "4a", 0, 0.4356, 0.7879]], "relaxed_in": "r²SCAN+rVV10", "starting_structure": "a measured one from the Crystallography Open Database"}, "values": {"refractive_index_at_long_wavelengths": 3.04, "electronic_permittivity": 9.22, "refractive_index_at_589_nm": 3.69, "refractive_index_at_589_nm_by_polarisation": {"along a": 3.62, "along b": 3.9, "along c": 3.55}, "birefringence_at_long_wavelengths": 0.119, "birefringence_at_589_nm": 0.343, "abbe_number": null, "onset_of_direct_absorption_at_1_per_μm_eV": 1.77, "onset_above_band_gap_eV": 0.14, "onset_of_direct_absorption_at_10_per_μm_eV": 2.36, "direct_absorption_at_589_nm_per_μm": 4.2, "efficiency_of_an_ideal_solar_cell_0.5_μm_thick_by_direct_absorption_percent": 25.4}, "ground_state": {"method": "r²SCAN+rVV10", "program": "dft", "energy_above_hull_meV_per_atom": 0, "magnetic_order": "none"}, "notes_on_the_results": {"notes": ["Every transition is moved up by 0.27 eV, which makes the least direct gap 1.63 eV, as in HSE06. That is also its band gap.", "The transition across r²SCAN+rVV10's least direct gap, at Γ, is allowed: its Kane energy 2|p|²/m is 1.23 eV, as a mean over polarisations (3.7 along a, 0.00 along b and 0.00 along c). Another strong transition lies only 0.10 eV higher, and isn't counted.", "Some polarisation reaches 1 per μm at 1.72 eV, and at 2.06 eV all of them do, a spread of 0.34 eV. By axis, it is first reached at 2.06 eV along a, 1.79 eV along b and 1.72 eV along c.", "Up to 9 eV, the mean ε₂, smoothed, has a peak of 17 at 4.0 eV.", "Light of 589 nm lies above the direct gap, so the index there is the real part of a complex one, which we haven't tested and which can change fast with the wavelength. The mean index rises by 0.3450 from 656 to 486 nm, for an Abbe number of 7.8, which doesn't count, since the crystal absorbs at or near those wavelengths.", "Sunlight (AM1.5G) offers 24.7 mA/cm² above the band gap of 1.63 eV, of which a film 500 nm thick on a mirror, with no reflection at its front, absorbs 20.8. With only the radiative loss of a perfect absorber with that gap, a film's efficiency would be 25.4%."]}, "run_times": {"this_property": ["HSE06 single point with band energies (10 atoms, 80 k-points, bands at 1 k-point): 41 s on 16 vCPUs (AMD EPYC).", "r²SCAN+rVV10 single point with independent-particle optics, 2 runs (10 atoms, 80 k-points): 35 s (1 k-point for the optics, 36 empty bands) and 8.1 min (66 empty bands) on 4 vCPUs (AMD EPYC).", "Together these used 46 vCPU-minutes."]}}